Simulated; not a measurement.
{"formula": "LiInS2", "space_group": "Pna2_1", "property": "the gap in a hybrid that is tuned to an exact condition in this crystal", "method": {"name": "an optimally tuned hybrid, starting from the crystal as relaxed in r²SCAN", "program": "Our DFT code; Quantum ESPRESSO 7.5 and the patched development version 8.0dev_s227 for the tuning; Wannier90 4.0.3", "run_in": "an optimally tuned hybrid with spin–orbit coupling", "in_general": "It is a PBE-based variant of Wing et al.'s hybrid (arXiv:2012.03278). Exact exchange has a share 1/ε∞ at long range. At short range it is tuned until removing an electron from a valence Wannier function costs its level's depth. Elements beyond Ni bring spin–orbit coupling. On 16 simple solids' measured cells, ours missed measured gaps by 0.13 eV on average, 0.4 at worst, allowing for omitted zero-point motion. Quantum ESPRESSO gives the energies, Wannier90 the function, pydefect the images' term and our DFT code the bands. Our own scripts find the share and the function's level and spread, and take spin–orbit coupling and off-mesh edges from a simpler hybrid.", "caveats": ["With r²SCAN's permittivity in place of a hybrid's, this version's gaps lay 0.1 eV under the published method's on average in 16 solids, and 0.3 eV under at most."]}, "notes": ["The crystal as relaxed in r²SCAN was calculated, with no atom moved, in a hybrid based on PBE whose share of exact exchange changes smoothly with the distance between electrons, from one value to another, and is half-way at 1.3 Å. That distance, set by a range parameter of 0.2 per bohr, is held fixed. Quantum ESPRESSO and Wannier90 tuned the share, and our DFT code gave the bands."], "structure": {"cell": {"a": 6.934, "b": 8.095, "c": 6.527}, "sites": [["Li", "4a", 0.0852, 0.1242, 0], ["In", "4a", 0.0812, 0.6256, 0.0019], ["S", "4a", 0.081, 0.6279, 0.3818], ["S", "4a", 0.083, 0.1231, 0.3751]], "relaxed_in": "r²SCAN", "starting_structure": "a measured one from the Crystallography Open Database"}, "values": {"band_gap_by_the_optimally_tuned_hybrid_in_eV": 4.01, "excess_of_the_least_direct_gap_over_the_band_gap_by_the_optimally_tuned_hybrid_in_eV": 0, "tuned_share_of_exact_exchange_at_short_range_in_%": 31.3, "spread_of_the_Wannier_function_that_it's_tuned_on_in_Å²": 2.12}, "notes_on_the_results": {"notes": ["At long range the share is 21.8%, the inverse of the electronic permittivity, which by perturbation theory in r²SCAN is 4.58, the mean of the principal values 4.47, 4.62 and 4.65.", "The share at short range was tuned on a Wannier function of the topmost isolated valence bands (5 per formula unit). Of the functions nearest to S, which make up 82% of the levels near the valence top, it had the highest mean level in a first trial. Its centre is at S, and its spread is 2.12 Å².", "In exact theory, taking an electron out of the highest filled level costs just that level's depth. A solid's bands are too spread out to show whether a hybrid obeys this, so it is asked of the function. In a cell of 32 atoms, with 0.50 eV added for the hole's periodic images, taking the electron out cost 0.05 eV more than the depth at a share of 29%, and 0.04 eV less than the depth at a share of 33%. A straight line through those gives the tuned share, 31.3%. An error of a tenth in the images' term would move that by 2.3 points.", "Band gap in the tuned hybrid, with spin–orbit coupling: 4.01 eV, direct, at Γ. Without the coupling the band gap is 4.05 eV. The change that the coupling makes was found on a coarser k-mesh."]}, "run_times": {"this_calculation": ["Our DFT code, r²SCAN DFPT permittivity and Born charges with their ground state (16 atoms, 48 k-points, further k-points of its own for the field's response): 1.8 min on 4 vCPUs (Intel Xeon 6975P-C).", "pydefect, image-charge correction: 3 s on 4 vCPUs (AMD EPYC).", "Our DFT code, PBE-based global hybrid single point with band energies, 2 runs (16 atoms, bands at 4 k-points): 52 s (12 k-points) and 79 s (36 k-points) on 16 vCPUs (AMD EPYC).", "Our DFT code, range-separated hybrid single point, 2 runs (16 atoms): 17 s (12 k-points) and 88 s (36 k-points) on 16 vCPUs (AMD EPYC).", "Our DFT code, r²SCAN+SOC single point with band energies (16 atoms, 3×3×3 k-mesh, with a search for the band edges over many further k-points): 12 s on 16 vCPUs (AMD EPYC).", "Our DFT code, PBE-based global hybrid+SOC single point (16 atoms, 12 k-points): 2.4 min on 16 vCPUs (AMD EPYC)."]}}